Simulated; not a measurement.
{"title": "The residual resistivity of Ni5Al3 (space group Cmmm) with vacancies on sites of Al, 6.2 for each 100 of all its sites, which is 17% of its Al sites", "composition, at.%": {"Al": 33.3, "Ni": 66.7}, "the perfect crystal": "Ni5Al3 (space group Cmmm), Cmmm (65)", "series": ["The residual resistivity of Ni5Al3 (space group Cmmm) with vacancies on sites of Al", "The residual resistivity of Ni5Al3 (space group Cmmm) with defects, about 6 for each 100 of all the crystal's sites", "The residual resistivity of aluminides with vacancies on sites of Al, about 6 for each 100 of all the crystal's sites"], "method": "The Kubo–Greenwood formula, summed by our own script on the levels and velocities of plane-wave PAW DFT in VASP 6.6.1, in PBEsol, r²SCAN and LDA, all on structures that PBEsol relaxed at 400 eV on 2×2×2 k-points. Each method has one self-consistent run on each cell, on 8 other inequivalent k-points, at 400 eV, with a Gaussian smearing of 0.1 eV and the PBE PAW datasets Al and Ni. The moments are collinear and began parallel, but were free to turn over, and no other magnetic order was tried. Each spin's resistivity is fitted alone, and the two are combined in parallel, as if no spin flipped. PBEsol comes first, since r²SCAN tends to overestimate metals' moments. Since weak moments are easily lost, each run's charge first settled without spin, and moments of 0.4 μB on each Ni then had 20 steps of plain mixing, before Pulay's. The atoms' relaxation lacked that care, and may have had smaller moments or none. The perfect crystal was run without spin. A periodic cell conducts perfectly by itself, so each one's conductivity, as a mean over directions, was summed with an added scattering rate η of 0.1 to 0.5 eV (a Lorentzian's half width), and fitted to 1/(ρ + aη) + cη. The result is the cells' mean ρ, and the extrapolation is our own. The atoms are at rest, so it leaves out phonons, as well as grain boundaries, surfaces, spin–orbit coupling and localisation beyond the cell.", "structures found by": "Three supercells of different shapes each had 72 Al and 120 Ni sites. In each, 12 random Al atoms were taken out. Each cell was shaken and relaxed on the learned potential PET-MAD, and PBEsol then relaxed its atoms and its cell. The disorder is frozen in, and wasn't annealed. We didn't calculate whether the crystal would hold so much, or would hold it in this form, so a real film may instead have other defects, clusters or a second phase.", "our tests": "We compared about 680 of our results with about 3 defects for each 100 sites, in PBEsol, with the dilute limit by another method and program, which they needn't match exactly. In hosts with ample carriers, about 530 defects with no spin gave a median of 0.99 times that limit, with four fifths between 0.78 and 1.22 times, and all between 0.3 and 2.5. Another 70 weak scatterers, whose limit is under 5 µΩ·cm, gave 0.8 to 2.3 times, and 34 that were run with spin 0.2 to 1.9. In semimetals and other hosts with few carriers, 46 gave 0.1 to 3.3 times. That leaves out the cases that we call unresolved and ten whose guests lay in another place, and no larger amount was compared. The functionals share these errors, so their spread is no bound on them.", "lab check": "This method narrowly passed its lab check on crystals. r²SCAN (or PBEsol, for three with moments) was off by a factor of 1.32 on average, where our limit for passing is 1.35, against the measured residual resistivities of 21 crystals with 2 to 26% of vacancies or solutes. It gave 0.6 to 1.3 times the measured value, but 3.5 times for one nitride whose perfect crystal is unstable. It put in the right order all ten pairs that differ only in amount, and whose measured values differ by over 20%. None had interstitials or exchanged atoms, and none was of NiAl, TiN, Ru, Mo, Rh or Ir.", "doubts": ["Its moments began parallel, and its electrons' spins never flip. Unaligned moments or spin–orbit coupling could raise the value. r²SCAN tends to overestimate metals' moments.", "Some of these results are doubtful; see the notes after them."], "the methods' range, as % of their mean": 4, "each element's rough share of the states at the Fermi level within the atoms' spheres, in PBEsol, %": {"Al": 3, "Ni": 97}, "the first cell": {"vectors, Å": [[6.323, 7.426, -7.386], [-9.492, 3.708, -7.397], [-3.156, 11.143, 7.396]], "atoms, Å": [["Al", -6.35, 11.2, -3.62], ["Al", -6.33, 9.1, -1.8], ["Al", -6.37, 11.14, 0.02], ["Al", 0.01, 16.51, -5.55], ["Al", -6.39, 13.15, 1.82], ["Al", -3.31, 14.89, -7.33], ["Al", -3.17, 14.81, -3.75], ["Al", -3.13, 12.8, -1.82], ["Al", -3.19, 16.86, -1.82], ["Al", -3.11, 14.71, 0.1], ["Al", 0.02, 5.7, -5.59], ["Al", -6.33, 11.1, 3.62], ["Al", 0.07, 16.49, -1.9], ["Al", -3.13, 2.07, -1.9], ["Al", -3.13, 5.39, -5.55], ["Al", -3.16, 9.49, -5.53], ["Al", -3.05, 7.41, -3.72], ["Al", -3.1, 5.36, -1.89], ["Al", -3.1, 9.51, -1.84], ["Al", -3.05, 7.46, 0.0], ["Al", 3.21, 12.85, -5.59], ["Al", -3.07, 9.54, 1.85], ["Al", -0.09, 11.15, -11.1], ["Al", -0.1, 9.06, -9.26], ["Al", -6.36, 5.8, -1.82], ["Al", -0.08, 11.16, -7.38], ["Al", 0.01, 9.1, -5.56], ["Al", 0.07, 13.24, -5.52], ["Al", 0.16, 11.2, -3.69], ["Al", 0.1, 9.14, -1.86], ["Al", 0.11, 13.2, -1.9], ["Al", 0.21, 11.22, 0.04], ["Al", 0.03, 9.14, 1.91], ["Al", -9.58, 12.78, -1.82], ["Al", -9.47, 16.92, -1.81], ["Al", -3.12, 9.54, 5.5], ["Al", -6.34, 18.64, -7.27], ["Al", -6.38, 16.47, -5.49], ["Al", 0.18, 3.48, -3.9], ["Al", 0.09, 1.64, -1.93], ["Al", 0.01, 3.74, -0.05], ["Al", -3.23, 12.82, -12.89], ["Al", -9.59, 9.51, -5.47], ["Al", 3.19, 7.41, -7.41], ["Al", 3.18, 5.38, -5.52], ["Al", 3.2, 9.43, -5.58], ["Al", 3.11, 7.4, -3.61], ["Al", -6.31, 9.07, -9.22], ["Al", -6.34, 11.13, -7.44], ["Al", -6.32, 9.1, -5.53], ["Al", -6.42, 13.2, -5.47], ["Al", -3.37, 14.91, -10.99], ["Al", -3.26, 12.87, -9.19], ["Al", -9.62, 9.48, -1.82], ["Al", -9.49, 14.87, -0.01], ["Al", -3.21, 20.23, -5.55], ["Al", -6.37, 5.8, -5.54], ["Al", -6.39, 18.54, -3.77], ["Al", -6.36, 16.5, -1.84], ["Al", -3.16, 9.44, -9.21], ["Ni", -9.51, 11.14, -3.66], ["Ni", -7.95, 13.02, -3.59], ["Ni", -7.94, 9.27, -3.65], ["Ni", -7.83, 11.11, -1.81], ["Ni", -4.87, 11.14, -1.8], ["Ni", -3.28, 18.53, -7.41], ["Ni", -7.94, 12.98, -0.04], ["Ni", -1.67, 16.7, -7.35], ["Ni", -1.63, 18.44, -5.54], ["Ni", -4.78, 11.23, 1.81], ["Ni", -6.42, 14.81, -7.27], ["Ni", -4.94, 16.7, -7.44], ["Ni", -4.83, 12.99, -7.36], ["Ni", -4.68, 14.83, -5.49], ["Ni", -1.72, 14.84, -5.56], ["Ni", -6.33, 14.82, -3.62], ["Ni", -4.73, 16.68, -3.68], ["Ni", -4.76, 12.99, -3.65], ["Ni", -4.63, 14.77, -1.81], ["Ni", -1.72, 14.84, -1.85], ["Ni", -6.38, 14.82, -0.03], ["Ni", -4.76, 16.67, 0.0], ["Ni", -4.81, 12.98, -0.02], ["Ni", -4.66, 14.81, 1.85], ["Ni", -1.38, 14.65, 1.77], ["Ni", -3.22, 18.55, -3.65], ["Ni", 1.54, 9.27, -11.09], ["Ni", -1.65, 16.7, -3.72], ["Ni", -1.42, 18.56, -1.87], ["Ni", 1.44, 18.59, -1.9], ["Ni", -6.37, 7.45, -7.36], ["Ni", -4.7, 9.25, -7.37], ["Ni", -4.72, 5.61, -7.35], ["Ni", -4.53, 7.43, -5.6], ["Ni", -1.76, 7.43, -5.7], ["Ni", -6.32, 7.45, -3.69], ["Ni", -4.72, 9.29, -3.67], ["Ni", -4.76, 5.58, -3.69], ["Ni", -4.55, 7.44, -1.86], ["Ni", -1.56, 7.37, -1.87], ["Ni", -6.29, 7.45, 0.01], ["Ni", -4.67, 9.31, 0.01], ["Ni", -4.7, 5.59, -0.04], ["Ni", -4.48, 7.47, 1.92], ["Ni", -1.8, 7.49, 2.01], ["Ni", -3.19, 11.16, -11.07], ["Ni", -1.65, 13.06, -11.04], ["Ni", -1.7, 9.26, -11.16], ["Ni", -1.49, 11.18, -9.23], ["Ni", 1.39, 11.14, -9.24], ["Ni", -3.18, 11.18, -7.34], ["Ni", -1.66, 13.05, -7.33], ["Ni", -1.63, 9.26, -7.38], ["Ni", -1.48, 11.24, -5.49], ["Ni", 1.48, 11.15, -5.63], ["Ni", -3.16, 11.18, -3.69], ["Ni", -1.57, 12.99, -3.71], ["Ni", -1.52, 9.34, -3.7], ["Ni", -1.34, 11.17, -1.85], ["Ni", 1.73, 11.14, -1.87], ["Ni", -3.09, 11.23, 0.03], ["Ni", -1.42, 12.97, 0.01], ["Ni", -1.49, 9.36, -0.01], ["Ni", -1.35, 11.25, 1.87], ["Ni", -8.23, 14.92, -5.25], ["Ni", -3.11, 11.23, 3.63], ["Ni", -1.28, 12.87, 3.58], ["Ni", -1.55, 9.35, 3.7], ["Ni", -10.8, 14.87, -1.97], ["Ni", -8.09, 14.78, -1.92], ["Ni", 0.02, 14.87, -3.71], ["Ni", -4.65, 9.29, 3.64], ["Ni", 1.78, 13.1, -3.66], ["Ni", 1.9, 14.87, -1.99], ["Ni", -5.05, 18.58, -9.33], ["Ni", 0.12, 14.84, -0.11], ["Ni", 1.64, 16.74, 0.02], ["Ni", 1.76, 13.04, -0.13], ["Ni", -8.03, 18.3, -5.55], ["Ni", -4.72, 18.34, -5.51], ["Ni", -3.18, 3.72, -3.71], ["Ni", -1.42, 5.49, -3.68], ["Ni", -4.75, 12.98, 3.62], ["Ni", -1.33, 3.69, -1.97], ["Ni", 1.42, 3.74, -1.88], ["Ni", -3.12, 3.72, -0.06], ["Ni", -1.5, 5.58, -0.08], ["Ni", -1.54, 1.85, -0.06], ["Ni", -1.43, 3.71, 1.8], ["Ni", -8.15, 7.46, -5.47], ["Ni", 0.02, 7.41, -7.42], ["Ni", 1.58, 9.29, -7.43], ["Ni", -1.54, 16.66, -0.03], ["Ni", 1.75, 7.4, -5.56], ["Ni", 4.66, 7.35, -5.53], ["Ni", 0.0, 7.43, -3.76], ["Ni", 1.65, 9.28, -3.71], ["Ni", 1.5, 5.53, -3.68], ["Ni", 1.49, 7.2, -1.83], ["Ni", -4.85, 11.11, -9.23], ["Ni", -0.03, 7.45, 0.07], ["Ni", -7.87, 12.95, -7.41], ["Ni", -7.98, 9.3, -7.37], ["Ni", -7.77, 11.11, -5.51], ["Ni", -4.87, 11.21, -5.51], ["Ni", 3.16, 11.15, -3.78], ["Ni", 4.52, 13.09, -3.59], ["Ni", -4.86, 12.97, -11.02], ["Ni", -4.97, 14.84, -9.18], ["Ni", -1.79, 14.89, -9.2], ["Ni", -3.15, 11.15, 7.37], ["Ni", -7.94, 5.58, -7.38], ["Ni", -4.82, 20.45, -7.32], ["Ni", -7.88, 3.68, -5.56], ["Ni", -4.91, 3.73, -5.53], ["Ni", -6.29, 7.44, -11.03], ["Ni", -4.69, 9.29, -11.12], ["Ni", -8.01, 16.66, -3.66], ["Ni", -4.53, 7.42, -9.09], ["Ni", -1.84, 7.38, -9.13]]}, "notes_on_the_results": {"doubts": ["In PBEsol a higher range of η moves the value by over 20%.", "The perfect crystal should give zero, but gives 9.5 µΩ·cm in PBEsol, 8.8 µΩ·cm in r²SCAN and 9.3 µΩ·cm in LDA, as the fit can take low transitions between a crystal's own bands for scattering. This value may be too high by about as much."]}, "run_times": ["relaxations with the learned potential PET-MAD, and not DFT, 4 runs (180 to 192 atoms): 28 to 83 s each on 4 vCPUs (Intel Xeon).", "PBEsol test for moments, in VASP, 4 runs (180 to 192 atoms): 935 to 1,509 s each on 32 vCPUs (AMD EPYC, Intel Xeon).", "PBEsol relaxation, in VASP, 4 runs (180 to 192 atoms): 362 to 3,625 s each on 32 vCPUs (AMD EPYC, Intel Xeon).", "r²SCAN single point with optical matrix elements, in VASP, 6 runs (180 to 192 atoms): 2,745 to 21,814 s each on 32 vCPUs (AMD EPYC, Intel Xeon).", "PBEsol single point with optical matrix elements, in VASP, 6 runs (180 to 192 atoms): 1,094 to 4,788 s each on 32 vCPUs (AMD EPYC, Intel Xeon).", "LDA single point with optical matrix elements, in VASP, 6 runs (180 to 192 atoms): 1,897 to 4,650 s each on 32 vCPUs (AMD EPYC, Intel Xeon)."]}